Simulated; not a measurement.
{"formula": "BaAg2F4", "space_group": "I4_1/a", "property": "electronic permittivity and Born charges", "method": {"name": "HSE06 perturbation theory, with the ions held, on the structure from r²SCAN", "program": "dft", "known_error": "In our tests of HSE06 on 19 crystals without moments, the electronic permittivity was typically 2% from the measured one, and at worst 35% too low."}, "notes": ["The indices and the reflectance, at normal incidence, hold well below the gap and above the vibrations, and the polarisability is by Clausius and Mossotti's relation. A single permittivity is a mean over directions, and the single index and the reflectance follow from the mean electronic permittivity. The principal indices are listed lowest first, and the birefringence is their spread.", "Tensors have x along a and y in the plane of a and b, and a Born tensor is that of the atom at its site's listed position, with a row for each direction of the field.", "The structure's stability wasn't tested in HSE06.", "The remaining notes are on the crystal's structure and ground state.", "r²SCAN puts Cu's and Ag's filled d levels too high, so such a compound's gap is typically 1 to 2 eV too narrow, and can close."], "values": {"electronic_permittivity": 2.68, "refractive_index": 1.64, "principal_refractive_indices": [1.62, 1.644, 1.644], "birefringence": 0.024, "reflectance_below_the_gap": 0.058, "electronic_polarisability_Å3_per_formula_unit": 10.5, "electronic_permittivity_tensor": [[2.7, 0, 0], [0, 2.7, 0], [0, 0, 2.62]], "born_charges_e": [{"site": "Ag", "mean": 1.2, "tensor": [[1.52, 0.24, 0], [0.21, 0.73, 0.05], [0.01, 0.02, 1.36]]}, {"site": "Ba", "mean": 2.69, "tensor": [[2.68, -0.02, 0], [0.02, 2.68, 0], [0, 0, 2.71]]}, {"site": "F", "mean": -1.27, "tensor": [[-1.16, -0.04, -0.07], [-0.03, -1.3, -0.03], [-0.05, -0.04, -1.36]]}]}, "structure": {"origin_choice": 2, "cell": {"a": 6.485, "c": 11.709}, "sites": [["Ag", "8c", 0, 0, 0], ["Ba", "4b", 0, 0.25, 0.625], ["F", "16f", 0.1575, 0.0581, 0.8067]], "relaxed_in": "r²SCAN", "starting_structure": "a calculated one from the Alexandria database"}, "ground_state": {"method": "r²SCAN", "program": "dft", "energy_above_hull_meV_per_atom": 46, "magnetic_order": "none"}, "run_times": {"this_property": ["HSE06 single point (14 atoms, 16 k-points): 16 s on 16 vCPUs (AMD EPYC).", "HSE06 DFPT permittivity and Born charges with their ground state (14 atoms, 16 k-points, further k-points of its own for the field's response): 47 s on 16 vCPUs (AMD EPYC).", "Together these used 17 vCPU-minutes."]}}